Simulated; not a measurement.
{"formula": "Sr3Cu2Cd2Sb4", "space_group": "P-3m1", "property": "Mössbauer parameters", "of": {"nucleus": "121Sb"}, "method": {"name": "r²SCAN+rVV10", "program": "dft", "known_error": "In our tests its isomer shifts missed 16 measured ones by 0.5 mm/s on average, and its quadrupole couplings missed 83 measured ones of various elements, three of them Sb's, by 10% in the median."}, "notes": ["The parameters are for atoms at rest. Velocities are for the γ ray of 37.13 keV. The coupling is eQVzz, for the ground level's tabulated quadrupole moment Q of −543 mb (Stone, IAEA, INDC(NDS)-0833, 2021). A site's number counts its element's sites in the structure's order.", "The isomer shift is against InSb, from the density at the nucleus by a straight line that is fitted to the measured shifts of 16 sites. In our tests that line put InSb itself at +0.47 mm/s, and not at zero. How well it ranks similar crystals hasn't been tested.", "Spin–orbit coupling is left out, which can move the gradients at and beside Sb. In our tests it moved some heavy elements' by next to nothing, and Bi's in Bi₂Se₃ by over half.", "The remaining notes are on the crystal's structure and ground state.", "With spin–orbit coupling a gap in r²SCAN+rVV10 is usually too narrow, so it needn't be nearer the real one than the gap without."], "caution": "The crystal's structure or ground state is in some doubt; see the notes after the results.", "values": {"sites": {"Sb1": {"isomer_shift_mm_per_s": 1.01, "quadrupole_coupling_mm_per_s": -1.98, "Vzz_1e21_V_per_m2": 4.52, "asymmetry": 0, "Vzz_axis": "along c (towards a neighbouring Cd)"}, "Sb2": {"isomer_shift_mm_per_s": 1.91, "quadrupole_coupling_mm_per_s": 4.57, "Vzz_1e21_V_per_m2": -10.4, "asymmetry": 0, "Vzz_axis": "along c"}}, "mean_isomer_shift_mm_per_s": 1.46}, "structure": {"cell": {"a": 4.589, "c": 16.632}, "sites": [["Sr", "1a", 0, 0, 0], ["Sr", "2c", 0, 0, 0.2605], ["Cu", "2d", "1/3", "2/3", 0.1317], ["Cd", "2d", "1/3", "2/3", 0.5598], ["Sb", "2d", "1/3", "2/3", 0.3804], ["Sb", "2d", "1/3", "2/3", 0.8698]], "relaxed_in": "r²SCAN+rVV10", "starting_structure": "a calculated one from the Alexandria database"}, "ground_state": {"method": "r²SCAN+rVV10", "program": "dft", "energy_above_hull_meV_per_atom": 12, "magnetic_order": "none"}, "notes_on_the_results": {"notes": ["By Löwdin's projections, Sb1's valence shell holds 1.64 s and 4.42 p electrons, of which the p orbital along the axis of Vzz holds 1.47 electrons, and the two across it 1.48 each on average; Sb2's valence shell holds 1.49 s and 4.11 p electrons, of which the p orbital along the axis of Vzz holds 1.45 electrons, and the two across it 1.33 each on average. These counts move charge from anions to cations, so they compare only between sites with like neighbours, and to about 0.03 electron. In our tests an imbalance of under 0.2 electron followed the gradient poorly. In a few test crystals an s electron was worth about −19 mm/s of shift, and a p electron +1.", "The remaining notes are on the crystal's structure and ground state.", "In r²SCAN+rVV10, a gap as narrow as this crystal's is often half the real one, or less."]}, "run_times": {"this_property": ["r²SCAN+rVV10 single point with electric field gradients (11 atoms, 192 k-points): 28 s on 4 vCPUs (Intel Xeon).", "r²SCAN+rVV10 single point (11 atoms, 192 k-points): 44 s on 4 vCPUs (Intel Xeon).", "Together these used 4.8 vCPU-minutes."]}}